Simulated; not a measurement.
{"formula": "Pa6UN12", "space_group": "R-3", "property": "spin–orbit splittings at the band edges", "method": {"name": "r²SCAN with spin–orbit coupling", "program": "dft", "known_error": "In our tests on 11 semiconductors with no atom heavier than tellurium, r²SCAN's split-off energies were typically 5% under the measured ones (in Carrier and Wei, arXiv:cond-mat/0403409), while its gaps are usually too narrow, and its spin splittings have had only one test against measurement (Sakano et al., arXiv:1205.3005)."}, "notes": ["The bands, and so the gap, were made self-consistent with spin–orbit coupling, with no atom moved.", "The crystal has an inversion, which with time reversal keeps every level twofold, so no band's spins are split.", "Coordinates of k are in the reciprocal axes of the conventional cell.", "The remaining notes are on the crystal's structure and ground state.", "Few compounds of Pa have been made, so a missing competing phase is likelier than usual.", "In our tests against measurement, r²SCAN bound U₂N₃ too strongly, by 0.12 to 0.15 eV per atom, though it had UN's formation energy right.", "The gap in r²SCAN is typically 20 to 30% too narrow, by our tests.", "With spin–orbit coupling a gap in r²SCAN is usually too narrow, so it needn't be nearer the real one than the gap without."], "values": {"r²SCAN_gap_without_the_coupling_eV": 1.75, "r²SCAN_gap_with_the_coupling_eV": 1.57, "valence_top_at": "zone-boundary point k = (0, 1, 0.5)", "conduction_bottom_at": "zone-boundary point k = (0, 1, 0.5)", "valence_spin_splitting_meV": 0, "valence_spin_splitting_coefficient_α_eV_Å": 0, "conduction_spin_splitting_meV": 0, "conduction_spin_splitting_coefficient_α_eV_Å": 0}, "structure": {"cell": {"a": 10.073, "c": 9.422}, "sites": [["Pa", "18f", 0.0473, 0.2557, 0.6554], ["U", "3a", 0, 0, 0], ["N", "18f", 0.033, 0.2248, 0.4002], ["N", "18f", 0.0396, 0.2087, 0.8952]], "relaxed_in": "r²SCAN", "starting_structure": "a calculated one from the Alexandria database"}, "ground_state": {"method": "r²SCAN", "program": "dft", "energy_above_hull_meV_per_atom": 0, "magnetic_order": "none"}, "notes_on_the_results": {"notes": ["Without the coupling, neither edge is a threefold level that lies clear of the other bands, so no split-off energy is given."]}, "run_times": {"this_property": ["r²SCAN+SOC single point with band energies (19 atoms, 54 k-points, with a search for the band edges over many further k-points): 26 s on 16 vCPUs (Intel Xeon)."]}}